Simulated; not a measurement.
{"formula": "ZnGaON", "space_group": "Pca2_1", "property": "point defect", "of": {"defect": "Zn vacancy"}, "method": {"name": "HSE06 supercell at one k-point, with the atoms held where r²SCAN left them after a search in PBEsol, and corrected for its size", "program": "VASP 6.6.1, with our DFT code for the band gap and the permittivities, and pydefect 0.10.1 for the correction", "known_error": "This sort of defect wasn't checked systematically, but donors' levels deeper than 0.1 eV were 0.3 eV from measured ones on average, and anion vacancies' 0.5 eV; it binds localised holes less deeply than our study in r²SCAN, by up to 2 eV in the widest gaps."}, "notes": ["Charges from +4 to −2 were calculated, in a supercell of 64 atoms whose images lie 10.0 Å apart. There, at one mean-value k-point, away from Γ, VASP relaxed 39 defect structures with PBEsol, and then, with r²SCAN, the best at each charge that the defect held. A relaxation stops, often at its first step in the second functional, once it is predicted to gain under 4 meV more in the first or 8 meV in the second, and that gain is counted. One that runs out of steps may have up to 50 meV left. The size correction (after Kumagai and Oba) uses a static permittivity of 9.0 to 10.6 by axis.", "Only the nearest neighbours are listed, so longer bonds may be left out.", "The remaining notes are on the crystal's structure and ground state.", "The gap of an oxide of Zn, Cd, In or tetravalent Sn in r²SCAN is often half the real one."], "caution": "Some of these results are doubtful; see the notes after them.", "values": {"host_band_gap_eV": 2.68, "stable_charges": null, "transition_levels": [{"charges": "+4/+1", "above_valence_band_eV": null, "below_conduction_band_eV": null}, {"charges": "+1/-1", "above_valence_band_eV": null, "below_conduction_band_eV": null}, {"charges": "-1/-2", "above_valence_band_eV": 1.92, "below_conduction_band_eV": 0.76}]}, "structure": {"cell": {"a": 5.561, "b": 6.41, "c": 5.206}, "sites": [["Zn", "4a", 0.0792, 0.1336, 0], ["Ga", "4a", 0.0876, 0.6168, 0.0008], ["O", "4a", 0.0735, 0.1325, 0.3904], ["N", "4a", 0.0905, 0.6184, 0.3694]], "relaxed_in": "r²SCAN", "starting_structure": "a calculated one from the Open Quantum Materials Database"}, "ground_state": {"method": "r²SCAN", "program": "our DFT code", "energy_above_hull_meV_per_atom": 10, "magnetic_order": "none"}, "notes_on_the_results": {"notes": ["VASP then ran HSE06 on eight of the defect's structures and on the perfect cell, with the atoms held. Those are the states that were stable in r²SCAN or might become so, and the hybrid hasn't tested any other charge. The valence-band top is the perfect cell's highest level, moved by r²SCAN's step from its k-point to the true top, and the gap of 2.7 eV is HSE06's by our DFT code.", "As the Fermi level rises through the gap, the defect's charge seems to go from +4 to +1, then −1, then −2. (+4/+1) isn't settled, and came out 0.17 eV above the valence-band top and 2.51 eV below the conduction-band bottom. It takes more than one electron at once (negative U), and there the charge +3 lies 0.06 eV higher and +2 lies 0.14 eV higher. (+1/−1) isn't settled: at a charge of 0, a further hole may well be held like the one before it, but this method can't show by how much. Whatever that state's energy, the charges +1 and −1 cross 0.40 eV above the valence-band top and 2.27 eV below the conduction-band bottom, so the acceptor level is at least that deep. The charge of +1 may not be stable at all, since the state at a charge of 0 may lie lower. (−1/−2) lies 1.92 eV above the valence-band top and 0.76 eV below the conduction-band bottom.", "Counting from the valence-band top, the study from r²SCAN's energies, in the same gap, has (+4/+2) at 0.02 eV; (+2/+1) at 0.08 eV; (+1/−1) unsettled at 0.23 eV; (−1/−2) at 1.93 eV. That study's energy at a charge of −1 isn't plain r²SCAN's, whose self-interaction tends to spread a carrier. The trapped hole's energy is taken from its orbital, as calculated in the same structure without that carrier. Not all of that study's levels are settled.", "At a charge of −2, its nearest N (at first 1.97 Å away) moves about 0.1 Å outwards, and its 3 nearest O (at first 1.99 to 2.03 Å away) move about 0.2 Å outwards. At a charge of −1, with one unpaired electron and 81% of the atoms' spin on one N, its nearest N (at first 1.97 Å away) moves about 0.2 Å outwards, and its 3 nearest O (at first 1.99 to 2.03 Å away) move about 0.15 Å outwards. At a charge of +1, with one unpaired electron and 90% of the atoms' spin on one N and one O, one O atom nearby moves 1.2 Å, and then has 1 N at 1.38 Å. At a charge of +4, one N atom nearby moves 2.1 Å, into the empty site, and then has 2 O at 1.30 Å.", "At a charge of +2, HSE06 leaves a force of 3.1 eV/Å, net of any in the perfect cell, on an atom of a localised state that misses being stable by 0.14 eV, so that state might gain up to some tenths of an eV by relaxing. With self-interaction taken out, the study in r²SCAN traps a hole 1.93 eV from the valence-band top, at a charge of −1. Methods can differ by half an eV or more on such a carrier, even on one structure.", "At a charge of 0 or above, the vacancy's holes can bond the anions around it in many ways. So further starting structures brought those anions together, or moved one towards the empty site. The most promising new structures, if any, were also relaxed in r²SCAN, and count where it finds them clearly lower. A still lower one isn't ruled out. That near the valence-band top, and at so high a charge, (+4/+1) may not lie in the gap at all, given the error of the correction for the cell's size.", "These further numbers aren't settled. By HSE06's own states, at +4, +3, +2, +1, 0, −1 and −2, (0/−1) lies 0.70 eV inside the valence band.", "The study in r²SCAN has these doubts, which the hybrid hasn't tested. With the Fermi level at the valence-band top, Ga on Zn's site and a distant vacancy of Ga together cost 3.9 eV less, so there this vacancy may turn into such a pair.", "HSE06 often makes so wide a gap too narrow, by a few tenths of an eV or, in the widest, by over 2 eV, so levels may lie further from one edge or both than is given, and one just inside the true gap may be missed.", "The remaining notes are on the crystal's structure and ground state.", "The crystal lies 10 meV per atom above another structure of this formula, one from our own calculations in space group P3m1."]}, "run_times": {"this_property": ["Our DFT code, r²SCAN single point (16 atoms, 48 k-points): 11 s on 4 vCPUs (AMD EPYC).", "Our DFT code, HSE06 single point (16 atoms, 54 k-points): 50 s on 16 vCPUs (AMD EPYC).", "Our DFT code, r²SCAN single point with band energies (16 atoms, 108 k-points, bands at 4 k-points): 19 s on 4 vCPUs (AMD EPYC).", "Our DFT code, r²SCAN DFPT Γ-point phonons, permittivity and Born charges with their ground state (16 atoms, 96 k-points, further k-points of its own for the field's response): 70 s on 16 vCPUs (AMD EPYC).", "pydefect, finite-size charge corrections, 46 runs: 2 to 4 s each on 4 vCPUs (AMD EPYC), summing to 1.9 min.", "Its runs, timed or not, include those on the perfect crystal, and the semilocal search for the defect's structures."]}}